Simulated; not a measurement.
{"formula": "VIr2Pd", "space_group": "Amm2", "property": "relaxed structure and formation energy", "method": {"name": "r²SCAN", "program": "dft", "known_error": "On magnetic metals in our tests, it missed measured formation enthalpies by 0.08 eV per atom and volumes by 2% on average. Its competing phases and elements may have used any of our builds. Put on one zero, their energies agreed within 0.13 meV per atom in nine of ten, but about one magnetic run in fifty ended in another state."}, "notes": ["A learned potential took the relaxation's first steps, and DFT finished it. No distortion of lower symmetry was looked for, except any that an order of spins or orbitals brings, so the crystal may be unstable against one.", "The values with spin–orbit coupling rest on a further run, with no atom moved and the spins started along c. All the others leave it out.", "The hull is built from a list of measured and predicted phases of these elements, in the same method. Most of those were relaxed by a learned potential and then loosely by DFT, which in a few left the potential's cell as it was.", "In our tests the cohesive energies of 22 transition metals missed by 0.4 eV per atom on average, and a compound carries its elements' errors in proportion.", "The states at the Fermi level are averaged over about 0.1 eV.", "A label such as V1 counts that element's sites, in the structure's order.", "The formation energy is relative to bcc V, fcc Ir and fcc Pd (ferromagnetic in r²SCAN, unlike the real metal; the moments lower that metal by about 10 meV per Pd atom).", "Our list of phases has no other structure of this formula, so none was compared."], "caution": "Some of these results are doubtful; see the notes after them.", "structure": {"cell": {"a": 4.334, "b": 5.423, "c": 9.479}, "sites": [["V", "2a", 0, 0, 0], ["V", "2b", 0.5, 0, 0.3452], ["Ir", "2a", 0, 0, 0.5052], ["Ir", "2b", 0.5, 0, 0.8403], ["Ir", "4d", 0, 0.2496, 0.7587], ["Pd", "4e", 0.5, 0.2463, 0.0917]], "relaxed_in": "r²SCAN", "before_relaxation": {"source": "a calculated one from the Open Quantum Materials Database", "space_group": "Amm2", "cell": {"a": 4.359, "b": 5.457, "c": 9.527}, "sites": [["V", "2a", 0, 0, 0], ["V", "2b", 0.5, 0, 0.3452], ["Ir", "2a", 0, 0, 0.5052], ["Ir", "2b", 0.5, 0, 0.8409], ["Ir", "4d", 0, 0.2497, 0.7592], ["Pd", "4e", 0.5, 0.2459, 0.0919]]}}, "values": {"formation_energy_eV_per_atom": -0.38, "energy_above_hull_meV_per_atom": 82, "cohesive_energy_eV_per_atom": 6.14, "band_gap_eV": 0.0, "states_at_fermi_level_per_eV_per_atom": 0.67, "unenhanced_sommerfeld_coefficient_mJ_per_K2_per_mol_of_atoms": 1.58, "density_g_per_cm3": 16.15, "volume_Å3_per_atom": 13.92, "magnetic_order": "ferromagnetic", "kind_of_order_is_decided_in_this_method": false, "net_moment_μB_per_formula_unit": 0.1, "formation_energy_with_spin_orbit_eV_per_atom": -0.381, "band_gap_with_spin_orbit_eV": 0.0, "states_at_fermi_level_with_spin_orbit_per_eV_per_atom": 0.67, "dimensions_of_bonding": 3, "is_polar": true, "nearest_neighbours_Å": {"V–Ir": 2.64, "Pd–Pd": 2.67}, "neighbours": {"V1": "8 Ir at 2.64 to 2.80 Å and 4 Pd at 2.69 Å [anticuboctahedron]", "V2": "8 Ir (2 at 2.65, 4 at 2.69 and 2 at 2.71 Å) and 4 Pd (2 at 2.71 and 2 at 2.75 Å) [anticuboctahedron]", "Ir1": "4 V (2 at 2.65 and 2 at 2.71 Å), 4 Pd at 2.69 Å and 4 Ir (2 at 2.70 and 2 at 2.76 Å) [anticuboctahedron]", "Ir2": "4 V (2 at 2.64 and 2 at 2.71 Å), 4 Ir at 2.67 Å and 4 Pd at 2.73 Å [anticuboctahedron]", "Ir3": "4 V (1 at 2.66, 2 at 2.69 and 1 at 2.80 Å), 6 Ir at 2.67 to 2.76 Å and 2 Pd at 2.68 Å [anticuboctahedron]", "Pd": "2 Pd at 2.67 and 2.75 Å, 6 Ir (2 at 2.68, 2 at 2.69 and 2 at 2.73 Å) and 4 V (2 at 2.69, 1 at 2.71 and 1 at 2.75 Å) [anticuboctahedron]"}, "shortest_distances_of_other_pairs_Å": {"V–V": 3.77}, "lowest_mixture_of_other_formulas": [{"formula": "VIr3", "space_group": "P6_3/mmc", "share_of_atoms": 0.667, "formation_energy_eV_per_atom": -0.554, "structure_is_from": "the Materials Project"}, {"formula": "VPd3", "space_group": "I4/mmm", "share_of_atoms": 0.333, "formation_energy_eV_per_atom": -0.278, "structure_is_from": "the Materials Project"}], "energy_above_that_mixture_meV_per_atom": 82}, "notes_on_the_results": {"notes": ["The VIr₃ in the mixture lies 19 meV per atom below a measured form, which is in space group Pm-3m (COD 1538096).", "The magnetic order is undecided, since the lowest states are too close to rank with confidence. DFT often gives a metal weak moments that the real one lacks, so this one's may not be real."]}, "run_times": {"relaxation_and_ground_state": ["The learned potential PET-OMat, first guess at the structure, which DFT may not use (8 atoms): 11 s on 4 vCPUs (Intel Xeon).", "r²SCAN single point, 6 runs (8 atoms): from 17 s (300 k-points, light settings) to 57 s (320 k-points, spin-polarised, light settings) on 4 vCPUs (Intel Xeon), summing to 4.0 min.", "r²SCAN single point, 5 runs (spin-polarised): from 29 s (16 atoms, 150 k-points, light settings) to 75 s (16 atoms, 160 k-points, light settings) on 16 vCPUs (Intel Xeon), summing to 4.3 min.", "r²SCAN relaxation (8 atoms, 320 k-points, spin-polarised, 5 steps): 37 s on 16 vCPUs (Intel Xeon).", "r²SCAN single point, 2 runs (16 atoms, spin-polarised, light settings): 97 s (150 k-points) and 2.4 min (168 k-points) on 16 vCPUs (Intel Xeon).", "r²SCAN single point with band energies (8 atoms, 864 k-points, bands at 317 k-points, spin-polarised): 58 s on 16 vCPUs (Intel Xeon).", "r²SCAN single point with density of states, 2 runs (8 atoms, 189 k-points, 1,512-point k-mesh for the density of states, spin-polarised): 28 to 34 s each on 16 vCPUs (Intel Xeon).", "r²SCAN+SOC single point with density of states (8 atoms, 189 k-points, 1,512-point k-mesh for the density of states): 91 s on 16 vCPUs (Intel Xeon).", "Together these used 3.6 vCPU-hours."]}}